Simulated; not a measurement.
{"formula": "IrPdGe2", "space_group": "P2_1/m", "property": "Mössbauer parameters", "of": {"nucleus": "193Ir"}, "method": {"name": "r²SCAN", "program": "dft", "known_error": "These runs use's own PAW data, which differ from the ground state's."}, "notes": ["Spin–orbit coupling is left out, which can move the gradients at and beside Ir. In our tests it moved some heavy elements' by next to nothing, and Bi's in Bi₂Se₃ by over half.", "Where the asymmetry is near 1, the signs and Vzz's axis say little."], "caution": "The crystal's structure or ground state is in some doubt; see the notes after the results.", "values": {"sites": {"Ir": {"isomer_shift_mm_per_s": -0.5, "quadrupole_splitting_mm_per_s": 2.01, "Vzz_1e21_V_per_m2": 11.5, "asymmetry": 0.92, "Vzz_axis": "along b"}}}, "structure": {"cell": {"a": 5.572, "b": 3.657, "c": 6.242, "beta": 90.4}, "sites": [["Ir", "2e", 0.0016, 0.25, 0.3001], ["Pd", "2e", 0.5027, 0.25, 0.2], ["Ge", "2e", 0.1745, 0.25, 0.9192], ["Ge", "2e", 0.7045, 0.25, 0.5856]], "relaxed_in": "r²SCAN", "starting_structure": "a calculated one from the Open Quantum Materials Database"}, "ground_state": {"method": "r²SCAN", "program": "dft", "energy_above_hull_meV_per_atom": 0, "magnetic_order": "none"}, "notes_on_the_results": {"notes": ["The parameters are for atoms at rest. Velocities are for the γ ray of 73 keV. The splitting has the sign of eQVzz, for the ground level's tabulated quadrupole moment Q of +751 mb (Stone, IAEA, INDC(NDS)-0833, 2021).", "By Löwdin's projections in the DFT code, Ir's d orbitals hold 8.10 electrons, and dxy + dx²−y² − (dxz + dyz)/2 − dz² is −0.07, with z along the axis of Vzz. These counts move charge from anions to cations, so they compare only between sites with like neighbours, and to about 0.03 electron. A positive imbalance makes Vzz more positive, but uneven p orbitals, which aren't counted, often outweigh it.", "The isomer shift is against Ir metal, from the density at the nucleus by a straight line that is fitted to the measured shifts of 7 sites. So few sites make the known error itself unsure, and five of them are complex ions, which we calculated in salts of our own choice.", "The remaining notes are on the crystal's structure and ground state.", "Learned potentials relaxed some other structures of this formula and put them higher, and DFT didn't calculate them, so one may still be lower."]}, "run_times": {"this_property": ["r²SCAN single point with electric field gradients (8 atoms, 3,080 k-points): 82 s on 16 vCPUs (Intel Xeon).", "r²SCAN single point with electric field gradients on a coarser k-mesh as a check (8 atoms, 1,456 k-points): 92 s on 4 vCPUs (Intel Xeon).", "r²SCAN single point (8 atoms, 700 k-points): 14 s on 16 vCPUs (AMD EPYC).", "Together these used 32 vCPU-minutes."]}}